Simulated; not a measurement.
{"material": "amorphous La₄₁Al₂₈Hf₁₇Si₁₄ oxide", "nominal_atomic_percent": {"Al": 10.55, "Hf": 6.4, "La": 15.44, "O": 62.34, "Si": 5.27}, "how_its_cells_were_made": "The learned potential PET-MAD-S 1.6 cooled 6 melts of about 100 atoms (starting temperature 3500 to 3900 K) at 76 to 87 K/ps, with its pressure corrected to DFT's, to 45% of their starting temperature, and then to 300 K in a few ps. VASP, in r²SCAN+rVV10 without spin, then relaxed each glass's atoms and volume at 0 K. Springs kept the hot anions from pairing. So fast a quench leaves more disorder than a real glass has, and the composition may really crystallise or unmix.", "cell": "Number 6 of 6. One cell's values scatter about the glass's.", "atoms_in_the_cell": {"Al": 10, "Hf": 6, "La": 16, "O": 63, "Si": 6}, "structure": {"method": "A learned potential's quench, last relaxed in r²SCAN+rVV10 by our DFT code.", "cubic_cell_side_angstrom": 11.086, "positions_angstrom": {"Al": [[0.11, 6.65, 8.59], [6.99, 5.85, 3.95], [4.07, 8.89, 1.47], [6.55, 9.08, 0.25], [8.07, 10.65, 7.32], [5.99, 6.52, 1.42], [6.75, 6.28, 9.78], [9.58, 9.0, 1.28], [9.43, 4.19, 3.24], [4.46, 3.96, 9.04]], "Hf": [[4.87, 0.58, 2.27], [2.97, 6.25, 3.0], [7.45, 3.17, 8.38], [8.71, 4.27, 10.98], [0.24, 6.32, 1.13], [1.7, 3.27, 8.68]], "La": [[2.05, 9.75, 3.71], [7.6, 0.61, 10.43], [6.44, 9.04, 4.17], [7.92, 6.27, 6.86], [10.79, 6.8, 4.47], [7.16, 2.44, 5.05], [1.28, 10.83, 7.32], [3.22, 6.57, 10.26], [5.92, 3.42, 1.53], [4.16, 0.78, 9.53], [1.2, 9.91, 10.97], [1.14, 2.9, 4.64], [9.65, 0.89, 2.59], [4.44, 4.73, 5.72], [5.03, 9.0, 7.79], [1.93, 3.2, 1.32]], "O": [[2.35, 0.78, 5.32], [5.46, 2.59, 8.75], [6.89, 7.13, 2.75], [6.6, 1.47, 3.0], [6.23, 4.27, 3.87], [9.59, 10.6, 6.45], [5.55, 1.15, 0.44], [6.46, 4.16, 6.86], [2.62, 10.03, 9.13], [0.75, 1.73, 2.75], [5.83, 10.01, 9.94], [9.82, 7.39, 1.91], [3.87, 2.28, 2.12], [7.69, 7.83, 10.43], [10.99, 4.89, 2.79], [4.65, 5.56, 1.92], [7.64, 1.22, 7.78], [5.65, 9.74, 1.78], [7.26, 2.92, 10.53], [8.61, 10.25, 3.99], [11.03, 4.79, 5.68], [5.3, 7.75, 0.37], [6.16, 6.69, 5.28], [2.15, 5.55, 1.2], [0.86, 6.91, 10.15], [0.87, 7.33, 7.13], [7.09, 5.56, 0.43], [8.06, 9.87, 0.94], [3.45, 7.17, 7.77], [10.57, 4.82, 0.13], [3.92, 8.12, 3.08], [2.67, 6.57, 5.24], [3.17, 10.53, 1.65], [0.09, 4.87, 8.3], [7.99, 5.11, 9.16], [4.54, 10.9, 4.3], [10.96, 0.32, 9.21], [8.4, 9.81, 8.84], [3.24, 4.29, 7.77], [0.83, 2.42, 10.39], [2.72, 8.26, 0.54], [5.2, 5.35, 9.74], [9.76, 1.17, 0.3], [4.33, 0.09, 7.02], [0.03, 9.39, 4.78], [8.66, 5.44, 4.26], [6.81, 9.82, 6.4], [0.38, 2.67, 7.08], [10.91, 10.01, 1.87], [1.28, 7.35, 2.86], [9.5, 2.68, 4.17], [8.94, 8.09, 5.41], [6.46, 7.2, 8.27], [3.18, 3.53, 10.22], [2.42, 1.57, 8.23], [9.48, 2.74, 9.41], [9.58, 7.38, 8.53], [2.75, 4.4, 3.82], [8.49, 3.68, 1.83], [4.66, 2.25, 5.43], [2.63, 9.06, 6.1], [8.95, 3.83, 6.97], [10.1, 8.85, 10.64]], "Si": [[8.94, 8.47, 9.56], [4.01, 0.77, 5.58], [10.54, 4.02, 7.01], [2.41, 7.51, 6.57], [9.55, 9.59, 5.16], [10.52, 1.64, 10.03]]}}, "density": {"method": "The volume that VASP's r²SCAN+rVV10 gave after the learned potential's quench.", "known_error": "It was 4% from the measured density (root mean square) in 45 oxide glasses and dense films.", "g_per_cm3": 5.78}, "thermal_conductivity": {"method": "Calculated by the harmonic theory of Allen and Feldman, in r²SCAN+rVV10 without spin, by our plane-wave PAW DFT code. That relaxed the cell's atoms again at its volume, to 0.003 eV/Å, and found its force constants by perturbation theory, at 500 eV and Γ. They were interpolated to 4×4×4 wavevectors, with the long-ranged forces of the Born charges. A mode's diffusivity sums its couplings to the others by the heat flux, and we gave that sum's delta function a Gaussian's standard deviation of 1.1 meV, which is four spacings of the lower half of the modes. The modes have Bose–Einstein statistics, and the structure is frozen at every temperature. Anharmonicity, the long free paths of sound waves, any electrons' heat and a film's interfaces are left out.", "known_error": "It usually reads low, and it failed its check on films. For about 55 bulk oxide glasses at room temperature, it gave a median 0.8 of the measured value, and 0.65 to 1.1 for eight in ten. About a quarter of those were measured as diffusivities, which we multiplied by our own heat capacities. For 19 oxide and nitride films the median was 0.8 too, but that range was 0.5 to 1.6, and it predicted the changes between one laboratory's films no better than assuming none. In–Zn and In–Ga–Zn oxides read 0.45 to 0.75, and no oxide of Hf or Zr could be checked. Other temperatures are nearly unchecked, and the cold values can be much lower still, as Si₃N₄'s was at 100 K.", "at_300_k_w_per_m_k": 0.742, "along_x_y_and_z_at_300_k_w_per_m_k": [0.773, 0.722, 0.73], "by_temperature_w_per_m_k": {"100 K": 0.382, "150 K": 0.523, "200 K": 0.623, "250 K": 0.693, "300 K": 0.742, "400 K": 0.804, "500 K": 0.839, "600 K": 0.86}}, "dielectric_response": {"method": "Perturbation theory in r²SCAN+rVV10 by our DFT code, on a shifted 2×2×2 mesh, with the ions' part from the harmonic modes at Γ. One soft mode can dominate that part in a cell.", "known_error": "These weren't themselves checked against measurements. In 356 oxide cells both constants were a median 2% above those of a method in VASP, whose static constant erred by about 25% against measured oxides. That one was 1.6 to 1.8 times too high for five of nine films with much La or Zr, and only 0.4 to 0.6 of the four highest measured constants, those of Nb₂O₅, SrTa₂O₆, LaLuO₃ and a bismuth borate.", "electronic_dielectric_constant": 3.71, "static_dielectric_constant": 18.7, "mean_born_charges_e": {"Al": 2.77, "Hf": 4.72, "La": 4.1, "O": -2.24, "Si": 3.3}}, "run_times": ["r²SCAN+rVV10 relaxation, perturbation theory with a field and Allen–Feldman sums in our DFT code (101 atoms): 593 s on 16 vCPUs (AMD EPYC)."]}